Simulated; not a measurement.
{"formula": "PdAuBi", "space_group": "I4mm", "property": "orbital make-up of the electronic states", "method": {"name": "r²SCAN, with Löwdin's projections of the states", "program": "our DFT code", "known_error": "In our tests on 61 crystals, our DFT code and VASP agreed within 0.05 eV on a centre and 1 point on a share nine times in ten, but another choice of orbitals often changes a share by 10 to 60% of itself, and typically moves a centre by 0.1 eV, or by 0.3 for an early metal's d and 0.7 for a metal's p."}, "notes": ["Our DFT code projects the states on free atoms' orbitals, made orthogonal by Löwdin's method, and our own script averages over energy, so counts and shares are approximate.", "A shell's centre is the mean energy of the middle 80% of its filled states, over all its element's atoms, and its marks are the means around their 10% and 90% points. Its count includes its share of the bonds, so a formally empty shell has one too.", "Energies are from the Fermi level, and states are counted down to −12 eV, or −17 for Bi 6s and Bi 6p. A shell may have gaps between its marks, so its centre is a mean and needn't be a level. Weight in a distant band can pull a mark far out, and the centre too.", "Densities of states are of both spins, and are converged to about 5%, except beside narrow peaks and in dips. Those at the Fermi level are averaged over about 0.1 eV, so beside a steep edge they take in its tail.", "The rest of the states lies in shells that aren't named, such as most elements' outer s, or in no orbital, as between the atoms. Most metals' empty p shells aren't projected on, so their neighbours' counts and shares take in part of that weight.", "These states are calculated without spin–orbit coupling, which would split Au 5d and Bi 6p."], "values": {"filled_shells": {"Pd 4d": {"electrons_per_atom": 9.4, "centre_eV": -2.68, "lower_mark_eV": -4.7, "upper_mark_eV": -1.7}, "Au 5d": {"electrons_per_atom": 9.7, "centre_eV": -4.62, "lower_mark_eV": -5.7, "upper_mark_eV": -2.7}, "Bi 6s": {"electrons_per_atom": 1.9, "centre_eV": -11.06, "lower_mark_eV": -12.7, "upper_mark_eV": -2.8}, "Bi 6p": {"electrons_per_atom": 3.1, "centre_eV": -4.06, "lower_mark_eV": -6.6, "upper_mark_eV": -0.8}}, "states_at_the_fermi_level_per_eV_per_atom": 0.36, "mean_states_per_eV_per_atom_in_ranges_from_the_fermi_level": {"−1.5 to 0 eV": 0.38, "−0.3 to 0 eV": 0.35, "0 to 0.3 eV": 0.37, "0 to 1.5 eV": 0.39}, "shares_at_the_fermi_level_percent": {"Bi 6p": 46, "Pd 4d": 20, "Au 5d": 7, "Bi 6s": 3, "the rest": 25}, "states_at_the_fermi_level_per_eV_per_atom_of_its_element": {"Pd 4d": 0.22, "Au 5d": 0.074, "Bi 6s": 0.028, "Bi 6p": 0.5}}, "structure": {"cell": {"a": 3.703, "c": 8.791}, "sites": [["Pd", "2a", 0, 0, 0], ["Au", "2a", 0, 0, 0.3366], ["Bi", "2a", 0, 0, 0.6594]], "relaxed_in": "r²SCAN", "starting_structure": "a calculated one from the Alexandria database"}, "ground_state": {"method": "r²SCAN", "program": "our DFT code", "energy_above_hull_meV_per_atom": 111, "magnetic_order": "none"}, "notes_on_the_results": {"notes": ["Within 1.5 eV of the Fermi level the density of states, per eV and atom and averaged over about 0.1 eV, is highest (0.57) at the lower end of that range. Within 1.5 eV of the Fermi level it is lowest (0.30) at −0.50 eV.", "The remaining notes are on the crystal's structure and ground state.", "Another structure of this formula, one from Alexandria in space group Cmcm, lies 60 meV per atom below the crystal."]}, "run_times": {"this_property": ["Our DFT code, r²SCAN single point with density of states (3 atoms, 10×10×10 k-mesh, 19×19×19 k-mesh for the density of states): 66 s on 4 vCPUs (Intel Xeon)."]}}